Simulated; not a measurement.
{"formula": "AlNpF6", "space_group": "Fm-3m", "property": "refractive index and optical absorption", "method": {"name": "r²SCAN by independent particles, moved to HSE06's gap, without excitons, local fields, phonons or spin–orbit coupling", "program": "dft", "known_error": "We have no test on magnets, and in our tests on 54 other crystals with direct gaps over 1.2 eV, it missed the refractive index measured below the gap by 3% on average."}, "notes": ["Spin–orbit coupling, which is left out, splits a partly filled f shell, and may change the gap and this spectrum markedly.", "The onsets share the error of HSE06's gap. We have no test on such magnets, and in our tests on four magnetic dioxides of actinides HSE06 missed the measured gap by 0.3 eV on average.", "The remaining notes are on the crystal's structure and ground state.", "A partly filled 5f shell has several states in r²SCAN, and a calculation can end in one that is up to 0.1 eV per atom above the lowest, with another gap and another ranking of the magnetic orders.", "The ground state's moments on neptunium are the spins alone, without the orbital moments that spin–orbit coupling brings. The real moments on neptunium, and their order, may be quite different, or they may vanish.", "r²SCAN puts the filled 5f levels of neptunium too high and the empty ones too low, so the real gap may be much wider than r²SCAN's, as it was by 1.5 to 2 eV in our tests of three dioxides.", "r²SCAN can choose the wrong magnetic order, or give one to a crystal that really has none."], "caution": "Some of these results are doubtful; see the notes after them.", "values": {"refractive_index_at_long_wavelengths": 1.4, "electronic_permittivity": 1.97, "refractive_index_at_589_nm": 1.41, "abbe_number": 62, "onset_of_direct_absorption_at_1_per_μm_eV": 5.52, "onset_above_band_gap_eV": 1.82, "onset_of_direct_absorption_at_10_per_μm_eV": 5.89, "direct_absorption_at_589_nm_per_μm": 0, "efficiency_of_an_ideal_solar_cell_0.5_μm_thick_by_direct_absorption_percent": 0.1}, "structure": {"cell": {"a": 8.245}, "sites": [["Al", "4a", 0, 0, 0], ["Np", "4b", 0.5, 0.5, 0.5], ["F", "24e", 0.2192, 0, 0]], "relaxed_in": "r²SCAN", "starting_structure": "a calculated one from the Alexandria database"}, "ground_state": {"method": "r²SCAN", "program": "dft", "energy_above_hull_meV_per_atom": 113, "magnetic_order": "ferromagnetic", "kind_of_order_is_decided_in_this_method": false}, "notes_on_the_results": {"notes": ["Every transition is moved up by 1.89 eV, which makes the least direct gap 3.70 eV, as in HSE06. That is also its band gap. The calculated cell, of 16 atoms, is nearly 2 copies of a smaller one, whose bands it folds together, so the least direct gap here may be an indirect gap of that smaller cell.", "The transition across r²SCAN's least direct gap is forbidden or nearly so: its Kane energy 2|p|²/m is under 0.01 eV. No transition at that point up to 3.0 eV higher has a mean Kane energy of 1 eV.", "Direct absorption that is under 1 per μm, but can still matter in a thick piece, begins at the least direct gap of 3.70 eV.", "Some polarisation reaches 1 per μm at 3.73 eV, but from 3.80 to 5.49 eV none does, and only at 5.72 eV do they all. In between, the strongest absorption falls back to 0.00 per μm, at 3.87 eV.", "Up to 11 eV, the mean ε₂, smoothed by 0.1 eV, has peaks of 1.1 at 6.2 eV and 0.40 at 9.9 eV.", "The shift exceeds the gap that it corrects, so the strength of the absorption near the edge is uncertain. Where that absorption is strong, the index is uncertain too, even at long wavelengths. In a magnet one shift for all transitions is crude, and those within an ion's own shell, which colour many such crystals, are missing. Its magnetic order, with its orbitals, has less symmetry than the given structure, and so adds to any difference between polarisations. Domains, or warmth, would average that part out. With Np, spin–orbit coupling could lower the edge by anything from almost nothing to about 1.2 eV, and no value from this spectrum is corrected for that. If p, d or f levels of Np form a band edge, spin–orbit coupling mixes them, which can brighten a weak or forbidden transition, though not one that parity forbids, and can shrink the spread between polarisations. r²SCAN misplaces the f levels of Np, so the transitions from or to them are unreliable.", "The order of its spins splits polarisations that the given structure makes alike, so the spread of the onsets is unsure, and the birefringence may owe something to that order.", "A weaker band lies below the main absorption, and the onset at 1 per μm may be either's.", "The remaining notes are on the crystal's structure and ground state.", "The magnetic order is undecided, since the lowest states are too close to rank with confidence.", "A distortion to a lower symmetry strains the crystal by up to 2.4% and shifts atoms by up to 0.03 Å, which is averaged out in the structure that is given."]}, "run_times": {"this_property": ["HSE06 single point, with its SCF unconverged, 2 runs (16 atoms, 32 k-points, spin-polarised): 19 s to 2.3 min each on 16 vCPUs.", "PBEsol+U single point, 2 runs (16 atoms, 16 k-points, spin-polarised): 13 s to 1.7 min each on 4 vCPUs (Intel Xeon).", "PBEsol+U search for the lowest filling of the orbitals (16 atoms, 16 k-points, spin-polarised, light settings): 2.5 min on 4 vCPUs (Intel Xeon).", "HSE06 single point (16 atoms, 32 k-points, spin-polarised): 77 s on 16 vCPUs (Intel Xeon).", "r²SCAN single point with independent-particle optics, 2 runs (16 atoms, 196 k-points, spin-polarised): 53 s (1 k-point for the optics, 49 empty bands) and 6.6 min (81 empty bands, k·p interpolation between the k-points) on 16 vCPUs (Intel Xeon).", "Together these used 3.3 vCPU-hours."]}}